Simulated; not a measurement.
{"formula": "La4Co2Zn3", "space_group": "P2/m", "property": "magnetic ground state among collinear orders", "method": {"name": "r²SCAN", "program": "dft", "known_error": "On metals of V to Ni other than oxides and halides in our tests, it told rightly whether a magnet has a net moment or is an antiferromagnet in 82 of 96, made strong magnets' net moments 14% too large on average, and gave moments to 13 of 22 that have no magnetic order. Its competing phases and elements may have used any of our builds. Put on one zero, their energies agreed within 0.13 meV per atom in nine of ten, but about one magnetic run in fifty ended in another state."}, "notes": ["The moments are spins alone, and a site's is that within a sphere whose radius is about 0.4 of its atom's shortest bond.", "A label such as La1 counts that element's sites, in the structure's order.", "r²SCAN puts the magnetic metals Cr, Fe and Co too low in energy beside many of their compounds, so one that has been made can seem unstable, most of all where that element is among its competing phases.", "Plain r²SCAN's moments in the antiferromagnetic metals that we tested were about right where the measured ones are large, but 1 to 2 μB too high where those are about 2 μB or less. Plain r²SCAN also gives moments, small or large, to many metals that have no magnetic order."], "caution": "Some of these results are doubtful; see the notes after them.", "values": {"magnetic_order": "antiferromagnetic", "kind_of_order_is_decided_in_this_method": false, "net_moment_μB_per_formula_unit": 0.0, "site_moments_μB": {"La1": [0.09, -0.09], "La2": [0.13, -0.13], "Co": [1.31, -1.31]}, "list_of_orders": [{"order": "the ground state's order (spins opposed in none of the Co–Co pairs at 2.39 Å, none at 3.78 Å, none at 5.70 Å and all at 7.00 Å)", "energy_meV_per_magnetic_atom": -4.0}, {"order": "parallel spins", "energy_meV_per_magnetic_atom": 0}, {"order": "spins opposed in none of the Co–Co pairs at 2.39 Å, none at 3.78 Å, all at 5.70 Å and none at 7.00 Å", "energy_meV_per_magnetic_atom": 7.9}, {"order": "spins opposed in none of the Co–Co pairs at 2.39 Å, none at 3.78 Å, all at 5.70 Å and all at 7.00 Å", "energy_meV_per_magnetic_atom": 18.2}, {"order": "spins opposed in all of the Co–Co pairs at 2.39 Å, none at 3.78 Å, none at 5.70 Å and all at 7.00 Å", "energy_meV_per_magnetic_atom": 87}]}, "structure": {"cell": {"a": 7.29, "b": 3.762, "c": 7.99, "beta": 104.7}, "sites": [["La", "2m", 0.079, 0, 0.7115], ["La", "2m", 0.3821, 0, 0.2034], ["Co", "2n", 0.3466, 0.5, 0.8991], ["Zn", "1b", 0, 0.5, 0], ["Zn", "2n", 0.3201, 0.5, 0.5274]], "relaxed_in": "r²SCAN", "starting_structure": "a calculated one, made by putting other elements into a structure from the Materials Project or the Crystallography Open Database and relaxing it with the learned potential PET-OMat"}, "ground_state": {"method": "r²SCAN", "program": "dft", "energy_above_hull_meV_per_atom": 60}, "notes_on_the_results": {"notes": ["By their coarse meshes of k-points, the list's energies can be several meV off.", "The magnetic order is undecided, since the lowest states are too close to rank with confidence. One of them has a net moment of 1.2 μB per formula unit, and the values are for another. Spins are parallel out to 6.81 Å, and opposed in all of the Co–Co pairs at 7.06 Å and in all at 7.27 Å. The spins form (001) layers 1.6 to 6.2 Å apart, two up and two down.", "This is the lowest state found from 18 collinear starts. The list's distances and energies, per Co, are from rougher runs with fewer k-points, on the structure relaxed from parallel spins. With the two compared states relaxed and with the full k-points, this state lies 3.7 meV per Co below parallel spins. The list leaves out further states, from +27 up."]}}